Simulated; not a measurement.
{"property": "capture of carriers at a defect's level", "host": "4H-SiC", "formula": "SiC", "space_group": "P6_3mc", "defect": "As on a site of Si next to Mg on a site of Si", "symbol": "As_Si–Mg_Si", "level": "(+1/0)", "lies_on": "the hexagonal site of Si and the quasi-cubic site of Si", "series": ["Capture at the levels of As_Si–Mg_Si in 4H-SiC", "Capture at the (+1/0) level of As_Si in 4H-SiC, alone and with a neighbouring defect", "Capture at the (+1/0) level of Mg_Si in 4H-SiC, alone and with a neighbouring defect"], "method": "Every value is calculated by DFT, and not measured, in our plane-wave PAW DFT code. Each is under its method's name: the screened hybrid HSE06; DD-r²SCAN, which is r²SCAN with a share of 1/ε∞ = 0.151 of unscreened exact exchange; the middle-range hybrid HISS; or plain r²SCAN, whose gap is too narrow. The cell has 160 sites, on r²SCAN's lattice, with a shifted 2×2×2 k-mesh and smooth cutoffs centred on 390 eV (HSE06, DD-r²SCAN, HISS and r²SCAN). Each charge's start came from a search of many sites, shapes and spins in r²SCAN and HSE06, on an earlier build. HSE06 relaxed those starts. To find two states that a downhill path joins, one charge's structure is then given the other charge and relaxed. Each method relaxed both states at those spins, and followed each along the line through the minima, with closed shells kept unpolarised. Lower electronic states were searched for at both minima's structures, and not at the other points. The points take a looser SCF tolerance than the default, which moved a test's energy by under 0.2 meV. Where the carrier leaves its orbital on the defect, the difference of the two curves is extended as a straight line. Levels have Kumagai and Oba's correction (Phys. Rev. B 89, 195205), and count from that method's own band edges. The ions beyond the cell are added, as a second vibration that a point charge displaces, to the relaxation energies, Huang–Rhys factors, light, barriers and cross-sections. Cross-sections follow Alkauskas, Yan and Van de Walle (Phys. Rev. B 90, 075202), on each method's anharmonic curves. All take HSE06's electron–phonon coupling with the bands within 26 meV of the edge, uncorrected for the cell's charge, and a point charge's Sommerfeld factor at HSE06's harmonic mean mass. That analysis is by our own code. There is no spin–orbit coupling, dispersion term, vibrational entropy or narrowing of the gap by vibrations.", "lab_check": {"result": "This kind missed most of the marks that were set before it was compared with measurements. Only its levels passed. The figures are HSE06's, mostly for Si, Ge and GaN, and no gate oxide or silicon nitride was checked.", "levels": "Passed in HSE06 and DD-r²SCAN, and missed in the other two. 55 of 57 were found, and missed by 0.13 eV on average (10% of the gap), and by up to 0.67. DD-r²SCAN's missed by 0.13, HISS's by 0.18 and r²SCAN's by 0.28. Differences within a host missed by 0.14 eV, which is 90% of their mean size, though those over 0.2 eV had the right sign in 93% of pairs. The only three in oxides (Ga₂O₃ and ZnO) were all about 0.4 eV too shallow (34 to 71% of their depth). HSE06's gaps of GaN and AlN are 8% too narrow, and the other hybrids' 5 to 16% too wide. Oxides' gaps may be further off.", "relaxation_energies": "Missed. 20 were too large by 0.17 eV on average (53% of the measured mean), as an offset and not a factor, and the other hybrids' were larger still. In GaN about 0.07 eV of that comes from how the measured ones are defined. Changes within a host were good to 28%, and those over 0.1 eV had the right sign in 96% of pairs. Ten phonon energies were 37% too low, largely as they leave out the ions beyond the cell.", "light": "Missed. All 16 energies were too low, by 0.45 eV on average (17%; DD-r²SCAN's missed by 12% and HISS's by 11%) and by up to 1.3 in ZnO, though changes over 0.2 eV within a host all had the right sign. Ten widths in GaN were within 11% on average, but their order was unreliable.", "cross_sections": "Missed badly. 30 of 44 got a value. The 16 that release under three times their relaxation energy were off by a median factor of 10, and by up to 10⁵. The other 14 were off by a median factor of about 6,000, and by up to 10¹⁰ or more, nearly all too low, as were all 7 at attractive centres.", "barriers": "Missed. The cross-sections' own had a value for only 11, which missed by 0.02 eV on average, or as much as their size. Of the 16 classical barriers on the curves, 8 were under 0.1 eV, and the rest were 0.12 to 2.3 eV. So a high barrier or a small cross-section here doesn't show that the real capture is slow."}, "known_error": "A random sample, of 69 levels of 25 defects, was repeated in HSE06 in a cell about twice as large, at one k-point. In gaps over 2 eV the levels moved by 0.3% of the gap on average, the relaxation energies by 1.5% of their mean and the barriers by 5% of theirs. In narrower gaps those were 1.3%, 7% and 27%, the last mostly in a few cases. Cross-sections typically moved under twofold, but at worst by over 10⁵ (in Ge). By the later, fuller set of those repeats, about one in nine distances between the minima, and one in seven Huang–Rhys factors, moved by 10% or more. Searching 26 crossings in all coordinates changed their barriers by about 20% of their mean, and lowered 5 by over 0.1 eV. In a small cell, VASP's HSE06 repeated 172 sums of the two relaxation energies to 0.3% of their mean in the wider gaps, and to 0.5% in the narrower. In one more it ended in another electronic state, and was 55% higher. A barrier that rests on an extended curve is rough. Searching 61 defects again, with three times the random moves, found a lower state at 7 of their 183 stable charges (4%).", "definitions": "Q is the mass-weighted distance along the straight line from the higher charge's minimum (x = 0) to the lower's (x = 1). A charge's relaxation energy is its energy at the other's structure above its own minimum. Its phonon energy is from the cell's curvature along Q about that minimum, and its Huang–Rhys factor counts the phonons in its relaxation. A barrier on the curves is the least classical energy at which the two states meet, with the carrier at its band's edge. Tunnelling or a crossing off the line can make a real activation energy far lower, and a repulsive centre's field adds to it. Marcus's is (released − λ)²/4λ, for the mean relaxation energy λ, where the two are within twofold. A capture is inverted if it releases more than the final charge's relaxation energy. Light's energies are vertical ones, between the level and that band's edge. They're given where they lie in the gap and both charges keep the carrier on the defect, and don't show that it glows. A width is at half height, for a Gaussian. It takes one vibration along the line for all those in the cell, and so is narrower than they would give wherever soft and stiff ones both take part. A cross-section is for direct capture by many phonons alone, into one final structure, and is the coefficient over √(3kT/m), with the density-of-states mass. It leaves out capture through excited or hydrogen-like states, other vibrations, Auger capture and light, so a real one can be far larger. The carrier is taken to be in its band, though many oxides trap holes by themselves. A host's atom between the sites, with an empty site beside it, has sometimes just swung aside by about 1 Å, with its bonds whole. A small v is a vacancy.", "notes_with_values_in_HSE06_unless_they_name_another_method": ["Some of these results are doubtful; see the notes after them."], "band_gap_eV": {"HSE06": 3.14, "DD-r²SCAN": 3.5, "HISS": 3.68, "r²SCAN": 2.61}, "level_above_valence_band_eV": {"HSE06": 0.35, "DD-r²SCAN": 0.49, "HISS": 0.55, "r²SCAN": 0.12}, "distance_between_the_minima_u½Å": {"HSE06": 0.68, "DD-r²SCAN": 0.73, "HISS": 0.83, "r²SCAN": 0.55}, "longest_move_of_an_atom_Å": {"HSE06": 0.05, "DD-r²SCAN": 0.07, "HISS": 0.08, "r²SCAN": 0.04}, "part_of_each_relaxation_energy_from_ions_beyond_the_cell_eV": 0.09, "states": [{"charge": 1, "net_spin_μB": 2, "structure_in_HSE06": "One As lies on a 4-fold site of Si, with 4 C at 1.87 to 1.93 Å. One Mg lies on a 4-fold site of Si, with 4 C at 2.07 to 2.13 Å. Those two atoms are 3.13 Å apart.", "relaxation_energy_eV": {"HSE06": 0.28, "DD-r²SCAN": 0.29, "HISS": 0.4, "r²SCAN": 0.21}, "phonon_energy_meV": {"HSE06": 57, "DD-r²SCAN": 60, "HISS": 64, "r²SCAN": 57}, "Huang_Rhys_factor": {"HSE06": 4.1, "DD-r²SCAN": 4.2, "HISS": 5.6, "r²SCAN": 2.8}}, {"charge": 0, "net_spin_μB": 1, "structure_in_HSE06": "One As lies on a 4-fold site of Si, with 4 C at 1.87 to 1.94 Å. One Mg lies on a 4-fold site of Si, with 4 C at 2.06 to 2.17 Å. Those two atoms are 3.11 Å apart.", "relaxation_energy_eV": {"HSE06": 0.31, "DD-r²SCAN": 0.34, "HISS": 0.46, "r²SCAN": 0.2}, "phonon_energy_meV": {"HSE06": 66, "DD-r²SCAN": 67, "HISS": 69, "r²SCAN": 61}, "Huang_Rhys_factor": {"HSE06": 4.2, "DD-r²SCAN": 4.5, "HISS": 6.1, "r²SCAN": 2.6}}], "electron_capture": {"reaction": "As_Si–Mg_Si(+1) + e⁻ → As_Si–Mg_Si(0)", "centre": "attractive", "energy_released_eV": {"HSE06": 2.79, "DD-r²SCAN": 3.02, "HISS": 3.13, "r²SCAN": 2.49}, "barrier_rests_on_an_extended_curve_in": "HSE06, DD-r²SCAN, HISS and r²SCAN", "barrier_on_the_curves_eV": {"HSE06": "over 2.5", "DD-r²SCAN": "over 2.5", "HISS": "over 2.5", "r²SCAN": "over 2.5"}, "Marcus's_barrier_eV": {"HSE06": "over 2.5", "DD-r²SCAN": "over 2.5", "HISS": "over 2.5", "r²SCAN": "over 2.5"}, "emitted_light_eV": {"HSE06": 2.48, "DD-r²SCAN": 2.68, "HISS": 2.67, "r²SCAN": 2.29}, "its_width_at_0_K_eV": {"HSE06": 0.37, "DD-r²SCAN": 0.34, "HISS": 0.44, "r²SCAN": 0.29}, "absorbed_light_that_frees_the_carrier_eV": {"HSE06": 3.07, "DD-r²SCAN": 3.31, "HISS": 3.53}, "doubts_on_the_cross_section": "In HSE06 the capture releases over three times its relaxation energy, where one vibration gives far too little, and other routes usually take over. An attractive centre often captures much faster through its hydrogen-like states.", "direct_multiphonon_cross_section_at_300_K_cm²": {"HSE06": "under 1e-24", "DD-r²SCAN": "under 1e-24", "HISS": "under 1e-24", "r²SCAN": "under 1e-24"}, "in_HSE06": {"coupling_eV_per_u½Å": 0.0024, "coupling_taken_at": "As_Si–Mg_Si(0)", "Sommerfeld_factor_at_300_K": 9.5}}, "hole_capture": {"reaction": "As_Si–Mg_Si(0) + h⁺ → As_Si–Mg_Si(+1)", "centre": "neutral", "energy_released_eV": {"HSE06": 0.35, "DD-r²SCAN": 0.49, "HISS": 0.55, "r²SCAN": 0.12}, "barrier_rests_on_an_extended_curve_in": "HISS", "barrier_on_the_curves_eV": {"HSE06": 0.0, "DD-r²SCAN": 0.05, "HISS": 0.01, "r²SCAN": 0.01}, "Marcus's_barrier_eV": {"HSE06": 0.0, "DD-r²SCAN": 0.02, "HISS": 0.01, "r²SCAN": 0.01}, "emitted_light_eV": {"HSE06": 0.07, "DD-r²SCAN": 0.19, "HISS": 0.15}, "absorbed_light_that_frees_the_carrier_eV": {"HSE06": 0.66, "DD-r²SCAN": 0.83, "HISS": 1.01, "r²SCAN": 0.32}, "direct_multiphonon_cross_section_at_300_K_cm²": {"HSE06": 1.4e-14, "DD-r²SCAN": 8.8e-15, "HISS": 1.5e-14, "r²SCAN": 7.8e-15}, "its_range_among_the_hybrids_in_decades": 0.2, "in_HSE06": {"coupling_eV_per_u½Å": 0.081, "coupling_taken_at": "As_Si–Mg_Si(+1)", "Sommerfeld_factor_at_300_K": 1.0, "coefficient_at_300_K_cm³_per_s": 1.3e-07, "cross_section_cm²": {"150 K": 2e-14, "450 K": 1.1e-14}, "its_activation_energy_near_300_K_eV": -0.01}}, "agreement_between_methods": {"the_level_lies": {"in the gap's lower half": "HSE06, DD-r²SCAN, HISS and r²SCAN"}, "the_lower_barrier_on_the_curves_is": {"the hole's": "HSE06, DD-r²SCAN, HISS and r²SCAN"}, "the_electron's_capture_is": {"inverted": "HSE06, DD-r²SCAN, HISS and r²SCAN"}, "the_hole's_capture_is": {"inverted": "HSE06, DD-r²SCAN and HISS", "not inverted": "r²SCAN"}, "range_of_λ_among_the_hybrids_as_percent_of_its_mean": 38}, "atoms_in_HSE06": {"orbital_that_takes_the_carrier": "By Löwdin's projections at x = 0.5 and one k-point, which can make like atoms differ, it has 31% on C6 (mostly p), 27% on C5 (mostly p) and 5% on C8 (mostly p), and 7% on the half of the atoms that is furthest from the defect.", "bonds_and_near_distances_that_change_most_Å_from_+1_to_0": ["C6–Mg1 2.117 → 2.058", "C5–Mg1 2.107 → 2.057", "C7–Mg1 2.126 → 2.173", "Si2–C6 1.852 → 1.812", "C5–Si1 1.850 → 1.812", "C6–Si3 1.844 → 1.816"], "columns": "atom | place at x = 0, in Å from the defect's middle | move to x = 1, in Å | moments at x = 0 and 1, in μB | Bader charges likewise", "nearest_atoms": ["As1 | 0.77 0.44 1.29 | 0.00 0.00 -0.01 | 0.00 0.00 | 1.47 1.46", "Mg1 | -0.77 -0.44 -1.29 | 0.04 0.02 -0.01 | 0.12 0.06 | 1.62 1.63", "C1 | -0.79 -0.46 0.78 | -0.01 0.00 0.01 | 0.01 0.01 | -2.35 -2.34", "C2 | 2.35 -0.45 0.63 | 0.00 0.00 -0.01 | 0.00 0.00 | -2.38 -2.37", "C3 | 0.79 2.26 0.63 | 0.00 0.00 -0.01 | 0.00 0.00 | -2.38 -2.37", "C4 | 0.80 0.46 3.22 | 0.00 0.00 -0.01 | 0.00 0.00 | -2.39 -2.40", "C5 | -0.75 1.55 -1.96 | -0.01 -0.02 0.01 | 0.29 0.03 | -2.61 -2.87", "C6 | 0.97 -1.43 -1.97 | -0.03 0.01 0.02 | 0.32 0.03 | -2.58 -2.87", "C7 | -2.51 -1.45 -1.97 | -0.01 -0.01 0.00 | 0.41 0.45 | -2.49 -2.43", "Si1 | -2.31 2.25 -1.25 | 0.03 0.01 -0.02 | 0.03 0.00 | 2.87 2.88", "Si2 | 0.79 -3.13 -1.24 | 0.02 0.03 -0.02 | 0.03 0.00 | 2.87 2.88", "Si3 | 2.36 -0.43 -1.28 | -0.03 -0.03 -0.02 | 0.03 0.01 | 2.87 2.88", "C8 | 2.33 -4.00 -1.88 | 0.00 -0.01 0.01 | 0.05 0.00 | -2.81 -2.87", "C9 | -2.30 4.02 -1.88 | -0.01 0.01 0.01 | 0.05 0.00 | -2.82 -2.87"]}, "curves_in_HSE06": {"columns": "x | Q in u½Å | the cell's energy in eV above its own minimum, of As_Si–Mg_Si(+1) | of As_Si–Mg_Si(0). Brackets mark a point that the curve leaves out, as one charge's electrons are changing their state there or before it, and a dash one that wasn't obtained.", "points": ["-3.99 | -2.71 | 2.607 | –", "-3.00 | -2.04 | 1.435 | –", "-1.94 | -1.31 | 0.585 | –", "-0.87 | -0.59 | 0.124 | (0.493)", "0.00 | 0.00 | 0.000 | 0.225", "0.25 | 0.17 | 0.012 | 0.129", "0.50 | 0.34 | 0.047 | 0.058", "0.75 | 0.51 | 0.107 | 0.015", "1.00 | 0.68 | 0.192 | 0.000", "1.77 | 1.20 | 0.598 | 0.146", "2.56 | 1.74 | (1.163) | 0.608", "3.35 | 2.27 | – | 1.406", "4.17 | 2.83 | – | 2.605"]}, "host_crystal": {"primitive_cell_Å": ["3.0779 0.0000 0.0000", "-1.5390 2.6655 0.0000", "0.0000 0.0000 10.0772"], "supercell_matrix": [[0, 4, 0], [2, -1, -1], [-5, -2, 0]], "nearest_image_Å": 12.3, "means_over_directions_in_r²SCAN": {"optical_permittivity": 6.64, "static_permittivity": 10.0, "mean_longitudinal_optical_phonon_meV": 121}, "masses_of_one_band_and_valley_in_HSE06": {"electron": {"density_of_states": 0.35, "harmonic_mean": 0.34}, "hole": {"density_of_states": 1.6, "harmonic_mean": 0.68}}}, "notes_on_the_results": {"notes_with_values_in_HSE06_unless_they_name_another_method": ["In HISS the carrier changes its orbital on the defect between the minima. The curves keep to one orbital, so barriers beyond that change are less sure."]}, "run_times": ["HSE06 relaxation and search for lower electronic states in our DFT code, 3 runs (160 atoms): 25 to 28 s each on one H100.", "HSE06 in our DFT code: both charges' relaxations, the points of both curves, and the searches for lower electronic states (160 atoms): 226 s on one H100.", "HSE06 relaxation of the perfect supercell, and band edges in the primitive cell, in our DFT code (160 atoms): 12 s on one H200.", "HSE06 electron–phonon couplings with the band edges in our DFT code (160 atoms): 140 s on one H100.", "DD-r²SCAN in our DFT code: both charges' relaxations, the points of both curves, and the searches for lower electronic states (160 atoms): 273 s on one H100.", "DD-r²SCAN relaxation of the perfect supercell, and band edges in the primitive cell, in our DFT code (160 atoms): 15 s on one H100.", "HISS in our DFT code: both charges' relaxations, the points of both curves, and the searches for lower electronic states (160 atoms): 275 s on one H100.", "HISS relaxation of the perfect supercell, and band edges in the primitive cell, in our DFT code (160 atoms): 33 s on one H200.", "r²SCAN in our DFT code: both charges' relaxations, the points of both curves, and the searches for lower electronic states (160 atoms): 998 s on 32 vCPUs (AMD EPYC 9755).", "r²SCAN relaxation of the perfect supercell, and band edges in the primitive cell, in our DFT code (160 atoms): 17 s on 32 vCPUs (AMD EPYC)."]}